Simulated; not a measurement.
{"formula": "AgBiSe2", "space_group": "Fdd2", "property": "orbital make-up of the electronic states", "method": {"name": "r²SCAN+rVV10, with Löwdin's projections of the states", "program": "our DFT code", "known_error": "In our tests on 61 crystals, our DFT code and VASP agreed within 0.05 eV on a centre and 1 point on a share nine times in ten, but another choice of orbitals often changes a share by 10 to 60% of itself, and typically moves a centre by 0.1 eV, or by 0.3 for an early metal's d and 0.7 for a metal's p."}, "notes": ["Our DFT code projects the states on free atoms' orbitals, made orthogonal by Löwdin's method, and our own script averages over energy, so counts and shares are approximate.", "A shell's centre is the mean energy of the middle 80% of its filled states, over all its element's atoms, and its marks are the means around their 10% and 90% points. Its count includes its share of the bonds, so a formally empty shell has one too.", "Energies are from the valence-band top, and states are counted down to −12 eV, or −17 for Bi 6s, Bi 6p and Se 4p. A shell may have gaps between its marks, so its centre is a mean and needn't be a level. Weight in a distant band can pull a mark far out, and the centre too.", "The shares of the highest filled and the lowest empty state are means over any states that are degenerate with them. Those within 0.3 eV can differ, since a flatter band nearby can outweigh that state.", "The rest of the states lies in shells that aren't named, such as most elements' outer s, or in no orbital, as between the atoms. Most metals' empty p shells aren't projected on, so their neighbours' counts and shares take in part of that weight.", "These states are calculated without spin–orbit coupling, which would split Bi 6p and Se 4p, and could mix or swap the make-up of the band edges.", "The remaining notes are on the crystal's structure and ground state.", "r²SCAN+rVV10 puts Cu's and Ag's filled d levels too high, so such a compound's gap is typically 0.6 to 1.1 eV too narrow, and can close.", "With spin–orbit coupling a gap in r²SCAN+rVV10 is usually too narrow, so it needn't be nearer the real one than the gap without."], "values": {"filled_shells": {"Ag 4d": {"electrons_per_atom": 9.9, "centre_eV": -3.48, "lower_mark_eV": -4.4, "upper_mark_eV": -2.1}, "Bi 6s": {"electrons_per_atom": 1.9, "centre_eV": -10.9, "lower_mark_eV": -14.3, "upper_mark_eV": -4.6}, "Bi 6p": {"electrons_per_atom": 2.4, "centre_eV": null, "lower_mark_eV": null, "upper_mark_eV": -1.6}, "Se 4p": {"electrons_per_atom": 4.7, "centre_eV": -2.96, "lower_mark_eV": -5.4, "upper_mark_eV": -0.8}}, "shares_within_0.3_eV_of_the_valence_band_top_percent": {"Se 4p": 68, "Ag 4d": 19, "Bi 6p": 6, "Bi 6s": 4, "the rest": 3}, "shares_within_0.3_eV_of_the_conduction_band_bottom_percent": {"Bi 6p": 65, "Se 4p": 19, "Ag 4d": 3, "Bi 6s": 1, "the rest": 12}, "shares_of_the_highest_filled_state_percent": {"Se 4p": 71, "Ag 4d": 15, "Bi 6s": 11, "Bi 6p": 2, "the rest": 1}, "shares_of_the_lowest_empty_state_percent": {"Bi 6p": 62, "Se 4p": 19, "Ag 4d": 3, "Bi 6s": 2, "the rest": 13}}, "structure": {"cell": {"a": 8.248, "b": 11.62, "c": 8.3}, "sites": [["Ag", "8a", 0, 0, 0], ["Bi", "8a", 0, 0, 0.4792], ["Se", "16b", 0.0106, 0.2467, 0.961]], "relaxed_in": "r²SCAN+rVV10", "starting_structure": "a calculated one from the Alexandria database"}, "ground_state": {"method": "r²SCAN+rVV10", "program": "our DFT code", "energy_above_hull_meV_per_atom": 42, "magnetic_order": "none"}, "notes_on_the_results": {"notes": ["Part of Bi 6p lies far down, among the s bands, which pull its lower mark down to −11.7 eV, and can pull its centre too, which comes out at −4.50 eV, so neither is given as a value.", "The remaining notes are on the crystal's structure and ground state.", "The crystal's relaxation began in space group Cc with 8 atoms in the primitive cell, and ended within 0.03 Å of the higher symmetry of space group Fdd2.", "The crystal lies 42 meV per atom above another structure of this formula, one from the Materials Project in space group R-3m."]}, "run_times": {"this_property": ["Our DFT code, r²SCAN+rVV10 single point with density of states (8 atoms, 6×6×6 k-mesh, 11×11×11 k-mesh for the density of states): 58 s on 16 vCPUs (AMD EPYC)."]}}